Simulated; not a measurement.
{"reaction": "Sn(NEtMe)2 → Sn(NEtMe) + NEtMe", "what": "Loss of NEtMe from bis(ethylmethylamido)tin as a radical, in the gas", "ligands": {"NEtMe": "ethylmethylamido"}, "about": "Each species is calculated as one uncharged molecule in vacuum, in its lowest form found, whatever its form in a real solid, liquid or vapour. Molecules are chosen to fill series, and some have never been made.", "series": ["Loss of NEtMe from M(NEtMe)2 as a radical, in the gas", "Loss of X from SnX2 as a radical, in the gas"], "method": {"program": "The DFT code, in Gaussian basis sets, with all electrons and scalar relativity (X2C).", "structures": "Shapes, conformers and spins were searched with the learned potential OrbMol-v2. The lowest few of each spin were then relaxed in PBE0-D3(BJ), which also gave the harmonic vibrations. That used x2c-TZVPPall on C and H, and the energies' basis on other atoms.", "energies": "Single points on those structures, each with a search for lower electronic states, in x2c-TZVPPall (quadruple zeta from K on) with added diffuse functions, and with no counterpoise correction. Open shells are unrestricted, and so is a singlet where that lowers it. Each species has the spin that is lowest in ωB97M-V, which is the main method. ωB97M(2) is a double hybrid.", "CCSD(T)": "On restricted Hartree–Fock orbitals, in x2c-TZVPPall, plus MP2's change on going to x2c-QZVPPall with added diffuse functions. Hf to Hg instead have cc-pwCVTZ-PP and cc-pwCVQZ-PP, with core potentials. The valence is correlated, with any shells just under it, and the rest is frozen. It isn't extrapolated to a complete basis.", "thermal_terms": "An ideal gas at 1 bar, of rigid rotors with PBE0-D3(BJ)'s unscaled harmonic vibrations. The entropy of modes under about 100 cm⁻¹ is damped by Grimme's formula. Only one conformer counts, so entropies and free energies of floppy molecules are rough. All the methods share these terms, and the spin–orbit shift.", "charges_and_bond_orders": "Intrinsic charges and spin populations come from the DFT code's own form of intrinsic atomic orbitals, and bond orders are Wiberg–Mayer indices in similar orbitals.", "spin_orbit_coupling": "Its shift is that of self-consistent two-component PBE0, in a triple-zeta basis with spin–orbit core potentials on heavy atoms. A light degenerate radical has its first-order lowering instead, and a free F, Cl or Br atom has its hydride's shift plus that lowering (an atom's from the DFT code's built-in PBE atom)."}, "check_against_measurements": "This reaction counts as unchecked, as the check had too few cases like it. On 36 measured main-group bond enthalpies (nearly all to H, halogens or alkyls, and none of them to Ga or In), ωB97M-V is off by a mean of 10 kJ/mol (3.1%), and passes the marks that were set beforehand.", "check_of_the_search": "Of 139 random reactions that were searched again, with 2.5 times the effort and other random starts, 0 of 263 species and 2 of 32 saddles came out over 4 kJ/mol lower. The largest fall in a barrier was 41 kJ/mol (13%). The reaction enthalpies moved by a mean of 0.1 kJ/mol (0.04%). That leaves out 1 whose repeat hadn't ended.", "products_less_reactants": {"enthalpy_at_298_K_kJ_per_mol": {"ωB97M-V": 247.7, "PBE0-D3(BJ)": 236.8, "r²SCAN-D4": 230.0, "ωB97M(2)": 257.2, "CCSD(T)": 254.0}, "agreement": "The 5 values agree on its sign. They span 27 kJ/mol, or 11% of ωB97M-V's.", "its_parts_kJ_per_mol": {"ωB97M-V electronic energy": 261.0, "spin–orbit shift": -2.7, "PBE0-D3(BJ) zero-point energy": -11.7, "heating to 298 K": 1.2}, "PBE0-D3(BJ)_entropy_at_298_K_J_per_mol_K": 206, "ωB97M-V_Gibbs_energy_at_1_bar_kJ_per_mol": {"298 K": 186, "500 K": 143, "700 K": 101}, "D3(BJ)_dispersion's_part_of_PBE0's_value_kJ_per_mol": 16.5}, "the_broken_bond_in_PBE0-D3(BJ)": {"ligand": "NEtMe", "distances_Å": {"Sn–N": 2.044}, "bond_order": 0.98, "relaxed_force_constant_N_per_m": 270, "ligand's_intrinsic_charge_e": -0.33, "ligand's_Bader_charge_e": -0.54, "electronic_energy_to_part_the_unrelaxed_fragments_kJ_per_mol": 260, "their_relaxation_afterwards_kJ_per_mol": {"the rest": -3, "the ligand": -9}}, "ceilings_on_the_rate": {"method": "A rough ceiling, as no path was searched: the equilibrium constant, times the rate at which the two products would rejoin if every collision of hard spheres 5 Å across did so, and at most kT/h. A barrier to rejoining, a change of spin or the need to line up makes the real rate lower, perhaps by powers of ten. It's the forward rate alone, in the high-pressure limit, so a small molecule at a reactor's pressure can be far slower, and a surface far faster. The rates aren't checked against measurements, and an error of 10 kJ/mol changes one 8-fold at 300 °C. The methods share their entropies, whose error can be tenfold too, and isn't in the spread.", "200 °C": {"log10_of_the_rate_per_s": {"ωB97M-V": -6.7, "PBE0-D3(BJ)": -5.5, "r²SCAN-D4": -4.7, "ωB97M(2)": -7.7, "CCSD(T)": -7.4}, "spread_across_methods_in_powers_of_ten": 3.0, "in_ωB97M-V": {"set_by": "the products' parting", "ΔH_kJ_per_mol": 246, "log10_of_the_prefactor_of_exp(−ΔH/RT)_per_s": 20.5}}, "300 °C": {"log10_of_the_rate_per_s": {"ωB97M-V": -1.9, "PBE0-D3(BJ)": -0.9, "r²SCAN-D4": -0.3, "ωB97M(2)": -2.8, "CCSD(T)": -2.5}, "spread_across_methods_in_powers_of_ten": 2.5, "in_ωB97M-V": {"set_by": "the products' parting", "ΔH_kJ_per_mol": 245, "log10_of_the_prefactor_of_exp(−ΔH/RT)_per_s": 20.4}}, "400 °C": {"log10_of_the_rate_per_s": {"ωB97M-V": 1.4, "PBE0-D3(BJ)": 2.3, "r²SCAN-D4": 2.8, "ωB97M(2)": 0.7, "CCSD(T)": 0.9}, "spread_across_methods_in_powers_of_ten": 2.1, "in_ωB97M-V": {"set_by": "the products' parting", "ΔH_kJ_per_mol": 244, "log10_of_the_prefactor_of_exp(−ΔH/RT)_per_s": 20.3}}}, "species": [{"species": "Sn(NEtMe)2", "name": "bis(ethylmethylamido)tin", "formula": "C6H16N2Sn", "spin": "singlet", "spins_tried": ["singlet", "triplet"], "starts_relaxed": {"by the learned potential": 38, "by DFT, until clearly higher": 6}, "in_PBE0-D3(BJ)": {"bonds_to_the_centre": [{"ligand": "NEtMe", "count": 2, "distances_Å": {"Sn–N": 2.044}, "bond_order": 0.98, "relaxed_force_constant_N_per_m": 270, "ligand's_intrinsic_charge_e": -0.33}], "angles_degrees": {"N–Sn–N": [99]}, "centre's_charge_e": {"intrinsic": 0.66, "Bader": 1.08}, "dipole_moment_D": 0.39, "highest_filled_level_eV": -5.7, "orbital_gap_eV": 4.24, "zero_point_energy_kJ_per_mol": 577.5, "entropy_at_298_K_J_per_mol_K": 473, "strongest_harmonic_infrared_bands_[cm⁻¹,km/mol]": [[1020, 162], [1233, 102], [2965, 200], [2974, 206], [3121, 155]], "atoms_Å": "Sn 0.000 0.000 0.000; C -3.721 -1.250 0.982; C -2.631 -0.287 1.433; N -1.292 -0.824 1.352; C -1.004 -1.822 2.349; H -3.561 -1.549 -0.055; H -3.734 -2.153 1.596; H -4.706 -0.783 1.059; H -2.841 0.033 2.466; H -2.685 0.618 0.814; H 0.065 -2.028 2.388; H -1.311 -1.470 3.344; H -1.518 -2.778 2.175; C 3.764 -1.430 0.394; C 2.656 -1.265 -0.637; N 1.331 -1.545 -0.134; C 1.081 -2.944 0.100; H 3.808 -2.453 0.771; H 3.597 -0.764 1.243; H 4.737 -1.196 -0.044; H 2.678 -0.235 -1.014; H 2.871 -1.914 -1.501; H 1.392 -3.540 -0.770; H 0.018 -3.123 0.258; H 1.617 -3.345 0.972"}}, {"species": "Sn(NEtMe)", "name": "(ethylmethylamido)tin", "formula": "C3H8NSn", "spin": "doublet", "⟨S²⟩_in_ωB97M-V": 0.754, "spins_tried": ["doublet", "quartet"], "starts_relaxed": {"by the learned potential": 50, "by DFT, until clearly higher": 4}, "in_PBE0-D3(BJ)": {"bonds_to_the_centre": [{"ligand": "NEtMe", "count": 1, "distances_Å": {"Sn–N": 2.028}, "bond_order": 1.15, "relaxed_force_constant_N_per_m": 291, "ligand's_intrinsic_charge_e": -0.26}], "centre's_charge_e": {"intrinsic": 0.25, "Bader": 0.5}, "centre's_intrinsic_spin_population": 1.03, "dipole_moment_D": 1.04, "highest_filled_level_eV": -4.41, "orbital_gap_eV": 2.35, "zero_point_energy_kJ_per_mol": 288.1, "entropy_at_298_K_J_per_mol_K": 365, "strongest_harmonic_infrared_bands_[cm⁻¹,km/mol]": [[1025, 68], [1218, 34], [2983, 167], [3049, 35], [3127, 54]], "atoms_Å": "Sn 0.000 0.000 0.000; C 3.354 -0.599 2.223; C 1.925 -1.111 2.113; N 1.434 -1.220 0.754; C 2.062 -2.274 -0.008; H 3.439 0.390 1.767; H 4.064 -1.264 1.729; H 3.649 -0.521 3.271; H 1.262 -0.437 2.663; H 1.854 -2.093 2.604; H 3.135 -2.104 -0.155; H 1.949 -3.244 0.495; H 1.603 -2.350 -0.995"}}, {"species": "NEtMe", "name": "ethylmethylaminyl radical", "formula": "C3H8N", "smiles": "CC[N]C", "spin": "doublet", "⟨S²⟩_in_ωB97M-V": 0.754}], "run_times": ["search over shapes, conformers and spins, with the learned potential OrbMol-v2, 3 runs (12 to 25 atoms): 22 to 171 s each on 4 vCPUs (AMD EPYC, Intel Xeon).", "PBE0-D3(BJ) relaxations and vibrations, in the DFT code (25 atoms): 888 s on 8 vCPUs (AMD EPYC).", "single points in four functionals, with PBE0's charges and bond orders, in the DFT code (25 atoms): 252 s on 8 vCPUs (AMD EPYC).", "PBE0-D3(BJ) relaxations and vibrations, in the DFT code, 2 runs (12 to 13 atoms): 32 to 477 s each on 4 vCPUs (AMD EPYC).", "single points in four functionals, with PBE0's charges and bond orders, in the DFT code, 2 runs (12 to 13 atoms): 47 to 176 s each on 4 vCPUs (AMD EPYC).", "PBE0 single points without and with spin–orbit coupling, in the DFT code (25 atoms): 22 s on 8 vCPUs (AMD EPYC).", "CCSD(T) in a triple-zeta basis, and MP2 in a quadruple-zeta one, in the DFT code (25 atoms): 27 s on one H200.", "PBE0 single points without and with spin–orbit coupling, in the DFT code, 2 runs (12 to 13 atoms): 33 to 73 s each on 4 vCPUs (AMD EPYC).", "CCSD(T) in a triple-zeta basis, and MP2 in a quadruple-zeta one, in the DFT code (13 atoms): 388 s on 16 vCPUs (AMD EPYC).", "CCSD(T) in a triple-zeta basis, and MP2 in a quadruple-zeta one, in the DFT code (12 atoms): 94 s on 8 vCPUs (AMD EPYC).", "PBE0-D3(BJ) single points of the two unrelaxed fragments, in the DFT code (13 atoms): 13 s on 8 vCPUs (AMD EPYC)."]}